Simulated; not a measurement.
{"step": "cyclo[CH2CH2CH2CH2CH2CH2]* → cyclo[CH2CH2CH2CH2CH2CH]* + H*", "face": "β-Mo₂N(001)", "about": "Part of a network of reactions for the thermal atomic layer deposition of Mo2N on itself. The slab was cut from the crystal at rev-vdW-DF2's lattice (a = 4.244, c = 7.987 Å), and is 10.3 Å thick, with its lowest 67% of atoms held and Mo and N outermost. In rev-vdW-DF2 it had the lowest surface energy of 12 endings with the film's own formula, of 8 low-index faces that aren't polar, each in its smallest cell. In rev-vdW-DF2's tests of this slab with Cl, CO and an adatom, a finer k-mesh than the energies' moved an energy of adsorption by up to 0.03 eV (1.3%), a wider cell (where the site was the same) by 0.01 eV (0.4%), and more held layers by 0.01 eV (0.6%), where the percentages are of those energies' mean size. In rev-vdW-DF2 3.5% of the bulk crystal's phonon modes are imaginary, down to 125i cm⁻¹, so it may distort, though this slab didn't. By that functional's static energies this ending would take up more N wherever the film is stable, so a lone fragment here binds to a face that would probably be partly covered. Vibrations are taken on a rigid slab, so by the reduced mass the stretch of a bond to one of its N, other than H's, can be a quarter or more too low. The film is taken to be this form of the crystal, though it may grow in another, or be amorphous.", "method": "Plane-wave PAW DFT in our DFT code. rev-vdW-DF2 made the structures and vibrations, from starts that learned potentials proposed, and r²SCAN+rVV10, optB88-vdW and RPBE are single points on those structures. optB88-vdW is close kin to rev-vdW-DF2, so their agreement shows little, and RPBE has no dispersion, so it binds large fragments too weakly. A star marks what is adsorbed. Each fragment is alone in its cell on a clean face, where a film that grows is crowded and rough. Energies are electronic, with no zero-point energy unless they say so. The slab is Mo72N36, with its lowest 72 atoms held, in a cell of 1.08 nm² by 27.5 Å, with a dipole correction. Its k-mesh is 2×2 shifted for structures and 3×3 shifted for energies, which are extrapolated from a Gaussian smearing of 0.2 eV. Each energy had a search for lower electronic states. rev-vdW-DF2's also tested for a magnet, and the other methods have spin only where it found one. Wavenumbers are with the slab held still, so by the reduced mass the stretch of a bond to one of its atoms is too low, by up to about half where that atom is much the lighter. Reactants and products are each at their lowest found, and apart, from runs that aren't among those timed here. Free molecules and solids were relaxed in rev-vdW-DF2 too, in cells and meshes of their own, and each method has one cutoff for them and the slab. Atoms count as bonded within 1.22 times the sum of their covalent radii plus 0.1 Å, and hollows of different stacking aren't told apart.", "search": "The learned potential PET-MAD began 18 scans and 40 guesses with the bonds half made, and refined the lowest, which it also tried at 24 other places. Another learned potential climbed from 32 copies of the lowest tops. DFT tried 3 of the lowest paths, and a lower one may exist. Moves between sites and conformers are taken to be faster than the step. One calculator jumped between all these structures, which is the likely cause of any warning on its trajectory's energy.", "known_errors": ["Against 15 barriers of small molecules on Ru, Rh, Ir and NiAl, derived from measurements (three are those of functionals that match molecular beams, one of them RPBE), the mean absolute error was 0.41 eV (46% of the mean size) in rev-vdW-DF2, 0.50 (55%) in r²SCAN+rVV10, 0.35 (39%) in optB88-vdW and 0.16 (18%) in RPBE. On average rev-vdW-DF2 put the 7 from the gas 0.56 eV (77%) too low, the 5 splittings on the surface 0.29 eV (31%) too low and the 3 recombinations 0.28 eV (22%) too high. In rev-vdW-DF2, 29 differences between them of over 0.2 eV (0.87 on average) were 58% off, and 86% had the right sign. So rev-vdW-DF2 missed our pass mark (0.2 eV and 25%, with differences under 50% off and 85% right in sign). RPBE met it. Trends between faces are barely tested. No measured case had a halogen, a precursor or a large ligand, or was on Mo or a silicide.", "A random 162 steps were searched again on PET-MAD alone, about three times as hard and from another seed. In rev-vdW-DF2 its top was over 0.1 eV lower (about 14% of a typical barrier) in 24, and that much higher in 11. Only 10 of the lower ones were converged saddles that lead to the products, and those were at most 0.5 eV lower.", "As a test of the program alone, VASP made r²SCAN+rVV10 single points on the same structures for 1099 steps of smaller fragments without spin. Its barriers differed from our DFT code's by a mean 0.004 eV (0.6% of their mean size), and by at most 0.03."], "outcome": "The top is a saddle that was converged on DFT's forces, with a negative curvature along its mode. DFT relaxations from its two sides gave the structures before and after it. Those could stop at 0.05 eV/Å, so either may be a shelf and no true minimum.", "top_above_the_reactants_eV": {"rev-vdW-DF2": 0.7, "r²SCAN+rVV10": 0.73, "optB88-vdW": 0.8, "RPBE": 1.06, "range": "0.36 eV, 44% of their mean size (0.10 eV without RPBE)"}, "top_above_the_free_molecule_eV": {"rev-vdW-DF2": 0.02, "r²SCAN+rVV10": -0.09, "optB88-vdW": 0.01, "RPBE": 1.45, "range": "1.54 eV, 392% of their mean size (0.11 eV without RPBE)", "signs": "differ, but only by RPBE's"}, "reaction_energy_eV": {"rev-vdW-DF2": -0.13, "r²SCAN+rVV10": -0.17, "optB88-vdW": -0.04, "RPBE": 0.34, "range": "0.51 eV, 300% of their mean size (0.13 eV without RPBE)", "signs": "differ, but only by RPBE's"}, "rates": {"about": "By transition-state theory, at kT/h over the highest in free energy of the top and the two sides, with no tunnelling, diffusion or count of equivalent paths. Where two fragments meet, a constant is per site, and is to be multiplied by both coverages. The adsorbate's atoms vibrate harmonically on a rigid slab, with imaginary modes and those under 50 cm⁻¹ raised to that, which understates the entropy of what is loosely bound.", "°C": [200, 300, 400], "forward": {"rev-vdW-DF2_zero_point_change_to_the_top_eV": -0.16, "rev-vdW-DF2_prefactor_over_the_top_at_300_°C_per_s": "5.5e+11", "log10_rate_constant_per_s": {"rev-vdW-DF2": [5.9, 7.0, 7.7], "r²SCAN+rVV10": [5.6, 6.7, 7.5], "optB88-vdW": [4.9, 6.1, 7.0], "RPBE": [2.1, 3.8, 5.0], "range": [3.8, 3.2, 2.7], "range_without_RPBE": [1.0, 0.9, 0.7]}}, "backward": {"rev-vdW-DF2_zero_point_change_to_the_top_eV": 0.05, "rev-vdW-DF2_prefactor_over_the_top_at_300_°C_per_s": "1.3e+13", "log10_rate_constant_per_s": {"rev-vdW-DF2": [3.7, 5.4, 6.6], "r²SCAN+rVV10": [3.0, 4.8, 6.0], "optB88-vdW": [3.6, 5.3, 6.5], "RPBE": [4.9, 6.4, 7.4], "range": [1.9, 1.6, 1.4], "range_without_RPBE": [0.7, 0.6, 0.6]}}, "from_the_gas": {"about": "Of an ideal gas that is trapped at every collision, and then either leaves or takes this step, on 15 sites a nm².", "collisions_per_site_and_s_at_10_Pa": [8800.0, 8000.0, 7400.0], "log10_chance_per_collision": {"rev-vdW-DF2": [-2.4, -2.6, -2.6], "r²SCAN+rVV10": [-1.2, -1.6, -1.8], "optB88-vdW": [-2.2, -2.4, -2.5], "RPBE": [-17.6, -15.1, -13.3], "range": [16.4, 13.5, 11.5], "range_without_RPBE": [1.2, 1.0, 0.8]}}}, "in_rev-vdW-DF2": {"apart": {"cyclo[CH2CH2CH2CH2CH2CH2]*": "no bond to the slab", "cyclo[CH2CH2CH2CH2CH2CH]*": "C to 1 Mo; H to 1 Mo", "H*": "H to 4 Mo"}, "along_the_path": {"before": {"eV_against_the_top_on_the_structures_mesh": -0.68, "parting_C1–H2_Å": 1.12, "bonded": "no bond to the slab"}, "top": {"eV_against_the_top_on_the_structures_mesh": 0.0, "parting_C1–H2_Å": 1.59, "bonded": "C to 1 Mo; H to 2 Mo"}, "after": {"eV_against_the_top_on_the_structures_mesh": -0.61, "parting_C1–H2_Å": 2.79, "bonded": "C to 1 Mo; H to 5 Mo"}}, "at_the_top": {"bonds_to_the_slab_Å": {"C1–Mo(s)": [2.41], "H2–Mo(s)": [1.8, 2.1]}, "own_bonds_Å": {"C1–C4": 1.53, "C4–C7": 1.53, "C7–C10": 1.53, "C10–C13": 1.53, "C1–C16": 1.53, "C13–C16": 1.53}, "bader_charge_e": -0.38, "bader_charges_e": {"C1": -0.18, "C4": 0.04, "C7": 0.04, "C10": 0.05, "C13": 0.04, "C16": 0.05}, "work_function_eV": {"clean": 4.15, "with_it": 3.52}, "d_band_centre_of_the_bonded_atoms_when_clean_eV": -0.3, "largest_move_of_a_slab_atom_Å": 0.15, "wavenumbers_cm-1": "932i 59 67 92 129 170 202 303 321 408 435 458 587 733 775 793 810 844 851 886 914 1002 1015 1022 1055 1074 1086 1093 1190 1212 1234 1246 1287 1288 1300 1324 1332 1372 1401 1406 1414 1433 1633 2675 2714 2744 2869 2879 2915 2917 2961 2966 2967 2974", "structure_Å": "C1 0.00 0.00 2.13; H2 -0.23 -1.00 0.91; H3 0.27 1.07 2.15; C4 -1.42 -0.18 2.67; H5 -2.17 0.36 2.03; H6 -1.50 0.35 3.64; C7 -1.84 -1.64 2.87; H8 -2.83 -1.69 3.34; H9 -1.95 -2.12 1.87; C10 -0.80 -2.44 3.66; H11 -0.79 -2.08 4.70; H12 -1.09 -3.50 3.69; C13 0.61 -2.28 3.08; H14 1.34 -2.83 3.68; H15 0.65 -2.78 2.07; C16 1.00 -0.81 2.95; H17 1.05 -0.38 3.97; H18 2.01 -0.71 2.52; Mo(s) 0.38 0.24 -0.24; Mo(s) 0.40 -2.63 -0.26"}}, "notes": ["In RPBE the reactant lies above the free molecule at this structure, so that method's rates here mean little.", "No barrier was sought between the gas and its adsorbed state."], "run_times": ["a search for a fragment's poses with the learned potential PET-MAD (126 atoms): 1,198 s on 16 vCPUs (Intel Xeon).", "a search for a step's saddles with the learned potential PET-MAD (126 atoms): 665 s on 16 vCPUs (AMD EPYC).", "rev-vdW-DF2 search for a saddle and its ends in our DFT code, with the learned potential PET-MAD choosing the steps (126 atoms): 3,625 s on 16 vCPUs (Intel Xeon).", "rev-vdW-DF2 relaxation of a slab in our DFT code (108 atoms): 56 s on 16 vCPUs (AMD EPYC).", "rev-vdW-DF2 single point on a slab in our DFT code, with a search for lower electronic states, 3 runs (108 to 126 atoms): 31 to 1,487 s each on 16 vCPUs (AMD EPYC, Intel Xeon).", "r²SCAN+rVV10 single point on a slab in our DFT code, with a search for lower electronic states, 2 runs (108 to 126 atoms): 210 to 227 s each on 16 vCPUs (AMD EPYC).", "optB88-vdW single point on a slab in our DFT code, with a search for lower electronic states, 2 runs (108 to 126 atoms): 95 to 268 s each on 16 vCPUs (Intel Xeon).", "RPBE single point on a slab in our DFT code, with a search for lower electronic states, 2 runs (108 to 126 atoms): 121 to 122 s each on 16 vCPUs (Intel Xeon).", "searches for saddles and their ends with a learned potential, and not DFT (126 atoms): 29 s on one shared H100.", "rev-vdW-DF2 force constants of an adsorbate by finite differences in our DFT code, 3 runs (126 atoms): 697 to 870 s each on 16 vCPUs (AMD EPYC)."]}